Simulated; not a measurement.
{"formula": "Y2Cu6Ga", "space_group": "P-3m1", "property": "plasma frequency and Fermi velocity", "method": {"name": "r²SCAN", "program": "The DFT code and BoltzTraP2 26.3.1", "known_error": "In our tests on 28 metals, its plasma frequencies missed the measured ones by 13% in the median and were mostly too high, most of all in the magnets Fe and FeSn, at 1.7 and 2.6 times the measured."}, "notes": ["BoltzTraP2 interpolated the bands from 465 irreducible k-points. The sums over the Fermi surface are at 300 K, without spin–orbit coupling. The plasma frequency is Drude's, unscreened. All electrons are taken to have one mean free path λ, which isn't calculated. Correlations that make electrons heavier are left out."], "values": {"plasma_frequency_eV": 4.31, "rms_fermi_velocity_1e5_m_per_s": 5.05, "resistivity_times_mean_free_path_1e-16_ohm_m2": 15.2, "lowest_plasma_frequency_eV": 4.13, "highest_plasma_frequency_eV": 4.66, "resistivity_times_mean_free_path_along_best_axis_1e-16_ohm_m2": 13.7, "resistivity_times_mean_free_path_along_worst_axis_1e-16_ohm_m2": 16.0}, "structure": {"cell": {"a": 5.387, "c": 5.653}, "sites": [["Y", "2d", "1/3", "2/3", 0.1572], ["Cu", "6i", 0.1788, 0.8212, 0.6586], ["Ga", "1a", 0, 0, 0]], "relaxed_in": "r²SCAN", "starting_structure": "a calculated one from the Alexandria database"}, "ground_state": {"method": "r²SCAN", "program": "dft", "energy_above_hull_meV_per_atom": 70, "magnetic_order": "none"}, "notes_on_the_results": {"notes": ["The plasma frequency is 4.13 eV in the ab plane and 4.66 along c, with a root mean square of 4.31. On their own k-mesh, these sums have 0.44 states per eV and atom at the Fermi level.", "The resistivity times λ is 16.0 × 10⁻¹⁶ Ω m² in the ab plane and 13.7 along c, with a harmonic mean of 15.2."]}, "run_times": {"this_property": ["r²SCAN single point with band energies (9 atoms, 448 k-points, bands at 72 k-points): 20 s on 4 vCPUs (Intel Xeon).", "r²SCAN single point with band energies, 4 runs (9 atoms, 448 k-points): from 7 s (bands at 162 k-points) to 17 s (bands at 320 k-points) on 16 vCPUs (AMD EPYC), summing to 49 s.", "BoltzTraP2, band interpolation and Boltzmann transport, 3 runs (9 atoms, 5 bands): from 7 s (162 irreducible k-points) to 9 s (72 irreducible k-points) on 4 vCPUs (Intel Xeon), summing to 23 s.", "Together these used 16 vCPU-minutes."]}}